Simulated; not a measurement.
{"material": "amorphous Ge₂₀Te₅₈S₂₂", "nominal_atomic_percent": {"Ge": 20.0, "S": 22.0, "Te": 58.0}, "how_its_cells_were_made": "A learned potential (a NEP) cooled 6 melts of about 100 atoms (starting temperature 1200 K) at 0.7 K/ps, under 0.3 GPa, and another, PET-MAD, annealed them. VASP, in r²SCAN+rVV10 without spin, then relaxed each glass's atoms and volume at 0 K. The melts were cooled under a load, which was chosen to bring six trial glasses near their measured densities. So fast a quench leaves more disorder than a real glass has, and the composition may really crystallise or unmix.", "cell": "Number 6 of 6. One cell's values scatter about the glass's.", "atoms_in_the_cell": {"Ge": 20, "S": 22, "Te": 58}, "structure": {"method": "A learned potential's quench, last relaxed in r²SCAN+rVV10 by our DFT code.", "cubic_cell_side_angstrom": 14.885, "positions_angstrom": {"Ge": [[14.39, 10.16, 13.06], [10.12, 12.97, 10.4], [12.19, 8.88, 0.8], [7.76, 5.67, 2.91], [12.27, 11.84, 2.9], [7.41, 2.38, 6.94], [9.78, 4.05, 4.99], [11.18, 9.92, 8.56], [4.53, 6.6, 3.83], [2.48, 10.86, 11.29], [12.73, 8.05, 7.93], [0.96, 7.79, 10.56], [3.61, 13.06, 4.58], [6.62, 9.02, 2.93], [5.68, 13.85, 1.69], [5.43, 12.47, 13.11], [12.95, 8.75, 4.37], [0.54, 11.22, 4.29], [2.15, 11.03, 7.64], [7.52, 14.77, 9.27]], "S": [[2.72, 11.14, 3.82], [14.44, 12.19, 2.51], [12.38, 7.21, 5.85], [1.58, 10.96, 13.34], [2.94, 8.69, 11.01], [14.02, 8.92, 11.23], [11.91, 10.66, 4.77], [5.74, 8.19, 4.81], [4.29, 12.14, 11.19], [14.29, 8.85, 0.03], [0.27, 8.99, 4.23], [2.45, 14.76, 3.75], [4.96, 9.75, 1.59], [5.71, 13.05, 3.8], [7.53, 7.45, 1.61], [8.12, 2.55, 4.83], [1.17, 11.66, 9.7], [8.86, 6.1, 4.81], [12.09, 7.62, 2.63], [7.37, 0.16, 7.05], [11.28, 10.88, 1.1], [5.71, 4.81, 3.26]], "Te": [[9.2, 9.12, 7.01], [10.56, 8.83, 10.86], [11.37, 14.64, 5.66], [3.1, 4.24, 10.1], [7.2, 8.66, 9.78], [10.47, 7.53, 14.3], [10.8, 13.99, 3.06], [11.44, 3.64, 3.06], [3.73, 1.63, 4.99], [12.42, 6.1, 12.9], [3.93, 13.2, 7.18], [5.45, 5.05, 11.6], [8.51, 10.67, 3.44], [6.74, 14.71, 12.84], [11.22, 3.66, 7.13], [14.49, 1.89, 1.75], [10.46, 11.87, 12.77], [0.78, 14.85, 12.32], [8.76, 3.59, 8.79], [13.9, 0.7, 5.61], [2.76, 6.67, 14.27], [13.17, 12.42, 12.97], [0.95, 3.57, 7.83], [13.08, 1.9, 12.71], [3.26, 8.05, 1.88], [12.02, 12.32, 8.75], [8.12, 11.45, 6.06], [14.83, 12.22, 6.55], [13.86, 2.44, 9.41], [4.49, 4.53, 14.21], [7.77, 12.2, 9.57], [7.23, 10.6, 13.59], [0.07, 14.8, 9.63], [5.05, 3.41, 7.39], [13.87, 4.4, 0.26], [10.97, 3.8, 12.4], [8.41, 1.4, 1.17], [3.75, 12.87, 0.24], [0.01, 5.92, 2.35], [1.14, 5.42, 11.74], [2.51, 2.2, 13.01], [2.54, 5.71, 5.2], [2.03, 0.86, 0.49], [10.93, 6.59, 9.19], [9.86, 0.69, 10.17], [2.37, 0.92, 7.35], [3.87, 7.16, 7.84], [6.2, 8.31, 12.39], [5.63, 1.59, 1.58], [13.46, 3.48, 5.1], [12.44, 0.7, 0.26], [0.44, 7.63, 8.02], [6.36, 5.8, 8.33], [2.09, 4.13, 2.87], [5.12, 9.62, 8.19], [5.49, 0.83, 10.51], [8.94, 4.25, 1.11], [7.96, 13.29, 0.63]]}}, "density": {"method": "The volume that VASP's r²SCAN+rVV10 gave after the learned potential's quench.", "known_error": "It was about 4% under the measured density in 32 chalcogenide glasses and films.", "g_per_cm3": 4.81}, "thermal_conductivity": {"method": "Calculated by the harmonic theory of Allen and Feldman, in r²SCAN+rVV10 without spin, by our plane-wave PAW DFT code. That relaxed the cell's atoms again at its volume, to 0.003 eV/Å, and found its force constants by perturbation theory, at 300 eV and Γ. They were interpolated to 4×4×4 wavevectors, with the long-ranged forces of the Born charges. A mode's diffusivity sums its couplings to the others by the heat flux, and we gave that sum's delta function a Gaussian's standard deviation of 0.35 meV, which is four spacings of the lower half of the modes. The modes have Bose–Einstein statistics, and the structure is frozen at every temperature. Anharmonicity, the long free paths of sound waves, any electrons' heat and a film's interfaces are left out.", "known_error": "It usually reads low, and it failed its check on changes. For about 35 chalcogenide glasses and films at room temperature, it gave a median of about 0.75 of the measured value, and 0.6 to 1.15 for eight in ten. Most bulk selenides read about 0.7, as did Ge₂Sb₂Te₅, the best-measured film, while one laboratory's films and two Te-rich glasses mostly read high. It followed the changes among bulk Ge–Ga–Se glasses, but among like tellurides it did worse than assuming none. Other temperatures are unchecked, and many such glasses soften or crystallise below 600 K.", "at_300_k_w_per_m_k": 0.13, "along_x_y_and_z_at_300_k_w_per_m_k": [0.111, 0.125, 0.155], "by_temperature_w_per_m_k": {"100 K": 0.12, "150 K": 0.126, "200 K": 0.128, "250 K": 0.13, "300 K": 0.13, "400 K": 0.131, "500 K": 0.131, "600 K": 0.132}}, "dielectric_response": {"method": "Perturbation theory in r²SCAN+rVV10 by our DFT code, on one shifted k-point, with the ions' part from the harmonic modes at Γ. One soft mode can dominate that part in a cell.", "known_error": "These weren't checked against measurements, and defect levels in a quenched cell's gap can inflate them. In 99 chalcogenide cells the electronic constant was a median 6% above that of a method in VASP, and the static one 9%. In this cell, the program warned that the k-points may be too few for this response.", "electronic_dielectric_constant": 12.0, "static_dielectric_constant": 22.3, "mean_born_charges_e": {"Ge": 2.55, "S": -1.82, "Te": -0.19}}, "run_times": ["r²SCAN+rVV10 relaxation, perturbation theory with a field and Allen–Feldman sums in our DFT code (100 atoms): 1,153 s on 16 vCPUs (AMD EPYC)."]}